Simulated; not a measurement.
{"material": "amorphous SiO₂/largely crystalline HfO₂ with an oxide layer of 50% Ta and 50% Zr, at 10.9×10¹⁴ cations/cm²", "family": "thinner and thicker dipole layers between amorphous silica and largely crystalline hafnia", "design": {"dopant": "Ta", "codopant": "Zr", "share": 50, "cations": 12}, "added_cations_1e14_per_cm2": {"Ta": 5.44, "Zr": 5.44}, "method": "Learned potentials made this structure. NEP89 quenched the two films, and PET-MAD relaxed them, and then, with every mass set to 25 u, melted the middle of the stack at 5000 K, held it at 3200 K for 4.5 ps, cooled it to 1400 K in 9 ps and then to 100 K, and relaxed it. r²SCAN at 500 eV (PAW, Γ point, dipole correction) then relaxed it for up to 12 steps, towards 0.12 eV/Å. Atoms tagged 0 stayed where the potentials put them, and those tagged 2 moved as one body. The undoped stacks' and crystalline oxides' values were calculated beforehand in the DFT code, with the same PAW files. A threshold shift is the vacuum step of a blank, which is the same stack with a layer of HfO₂, less this stack's. The blank's layer has as many cations as this one. What HSE06 adds to the blank is taken from a blank with eight. No cell was tested for whether bonds still join the silica to the hafnia.", "check_against_measurements": "At this dose the method failed its check. With La, Al and Y, mean shifts from the blank were 0.37 V off, where predicting no shift gives 0.29, though the three came out in the measured order. From the stack with no layer, which wasn't the check's zero, they were 0.20 V off. The measured values were interpolated or scaled from other doses, and the other elements and quantities are unchecked at this one. Measured with Ta alone, in other stacks: about +0.1 V from a cap of unknown dose (Sato et al., VLSI Symposium 2008). No measured shift was compared for Zr.", "limits": "There is no silicon channel, gate metal or fixed charge, and the layer was put at the interface by hand. The potentials have no explicit long-range electrostatics. PET-MAD's energies favour large dipoles more than r²SCAN's do, so it probably exaggerates differences between layers. The slab's free faces can set its gap. The melt's height is fixed by an assumed volume for each oxide, which the added thickness mostly repeats.", "note": "This is one small glass. Its step scatters from glass to glass by 0.6 to 1.2 V, depending on the layer, so only the mean of many is a prediction. A state's shares are as the DFT code divides it among the atoms, and another division would give other shares.", "zero_of_the_shifts": "The blank only adds HfO₂ to HfO₂, which should shift nothing, yet its vacuum step lies 0.41 ± 0.05 V from that of the stack with no layer, for an unknown cause. So the zero of these shifts is unsure by about that much, and those from the blank were mostly more negative than the measured ones. This layer's mean shift is negative from the blank and positive from the stack with no layer, so the calculation doesn't show which way it moves a threshold.", "threshold_shift_of_all_cells_V": {"mean": -0.177, "standard_error": 0.065, "cells": 128, "mean_from_the_stack_with_no_layer": 0.232}, "r2SCAN": {"vacuum_step_hafnia_less_silica_eV": -2.171, "slab_gap_eV": 3.967, "highest_filled_state_shares": {"Si": 0.0, "O": 0.96, "Hf": 0.03, "Ta": 0.01, "Zr": 0.01}, "lowest_empty_state_shares": {"Si": 0.0, "O": 0.34, "Hf": 0.09, "Ta": 0.5, "Zr": 0.07}, "threshold_shift_V": 0.668, "largest_force_left_eV_per_angstrom": 0.653, "dopants": {"Ta": {"effective_coordination_number": 5.15, "oxygen_bond_angstrom": 1.942, "share_of_its_oxygens_on_Si": 0.23, "share_of_its_oxygens_on_Hf": 0.38}, "Zr": {"effective_coordination_number": 5.22, "oxygen_bond_angstrom": 2.076, "share_of_its_oxygens_on_Si": 0.31, "share_of_its_oxygens_on_Hf": 0.42}}, "Si_O_Si_bridges": 42, "oxygens_on_one_Si": 12, "O_O_bonds": 0}, "structure_from_the_learned_potentials": {"cell_angstrom": [10.5, 10.5, 31.0], "elements": "Si O O Si O O Si O O O O O O O O O O O Si Si O Si O O O O Si Si O O Si O O Si Si O Si O Si Si O O O O Si Si O O O O O O O Si Si O O O Si Si Si O O Si O O O Si O O O Si O O O O Hf O O O O Hf O O O O Hf O O O O O O Hf O Hf O O Hf O O O O Hf Hf Hf Hf Hf O Hf Hf Hf Hf O Hf Hf Hf O Hf O O O O Hf O Hf O O O O O O O O O O Hf O O Hf O Hf O O O Ta Zr Zr O O O Zr O Ta Zr O O O O O O O O O O O Zr Zr Ta O O O O Ta O O O O O Ta O O Ta", "tags": "001001101000110110010000100110111011001001111000011011011100100101110101111211211112112222121222212212221121211121221122111221112212122211222112111111111111111111111111111111111111111", "positions_angstrom": [[9.808, 4.388, 6.084], [6.827, 3.411, 7.878], [10.41, 3.719, 12.58], [0.954, 9.727, 6.532], [6.502, 7.398, 5.536], [4.96, 6.827, 9.924], [2.988, 4.48, 9.221], [2.878, 5.903, 8.44], [8.582, 7.556, 9.889], [0.759, 0.532, 5.546], [5.803, 4.938, 6.088], [9.678, 7.114, 7.54], [5.44, 6.002, 12.305], [6.068, 10.321, 11.326], [9.866, 4.404, 7.699], [2.963, 8.342, 9.161], [9.719, 1.121, 12.008], [4.779, 7.23, 7.373], [6.358, 0.833, 6.52], [9.478, 10.254, 12.989], [8.28, 4.0, 5.69], [10.03, 7.358, 5.976], [0.396, 3.266, 5.592], [7.738, 0.859, 7.419], [6.104, 4.466, 10.271], [0.888, 8.255, 5.851], [6.811, 3.658, 6.282], [9.66, 7.662, 11.126], [3.558, 0.596, 11.955], [4.859, 0.7, 7.236], [0.089, 4.077, 9.172], [3.057, 8.345, 11.71], [4.778, 10.413, 14.079], [3.263, 0.778, 7.67], [5.787, 3.365, 9.115], [3.488, 4.832, 10.763], [3.914, 7.117, 8.716], [10.159, 9.804, 7.554], [6.178, 1.418, 11.162], [6.037, 6.415, 6.731], [4.265, 3.652, 8.697], [7.082, 8.358, 16.13], [5.738, 1.859, 9.683], [1.642, 3.652, 8.911], [4.996, 5.497, 10.876], [0.844, 1.93, 6.397], [7.196, 6.24, 7.89], [6.655, 10.052, 5.539], [10.175, 5.834, 5.41], [0.344, 5.137, 10.398], [9.673, 2.96, 9.895], [2.39, 1.992, 6.96], [0.666, 7.748, 10.519], [2.478, 0.907, 10.756], [7.415, 8.677, 5.933], [1.512, 10.12, 10.541], [1.602, 2.079, 11.423], [3.165, 1.052, 9.281], [9.21, 0.554, 8.066], [8.287, 7.394, 8.308], [9.034, 1.729, 10.654], [6.299, 2.237, 5.675], [8.869, 8.301, 5.289], [2.034, 8.59, 10.489], [10.222, 1.77, 7.596], [3.922, 7.152, 14.096], [7.629, 2.097, 11.275], [5.477, 6.799, 13.716], [7.6, 8.695, 7.575], [9.006, 0.464, 9.648], [2.43, 9.941, 7.2], [0.25, 5.221, 12.073], [7.545, 6.32, 19.465], [8.238, 0.886, 20.267], [6.018, 5.458, 22.107], [6.197, 9.002, 25.7], [4.515, 4.28, 21.294], [2.29, 9.382, 18.337], [2.699, 9.004, 25.702], [9.686, 10.244, 22.073], [6.58, 7.909, 21.566], [4.173, 5.805, 18.227], [4.692, 3.156, 17.251], [4.444, 6.599, 23.698], [9.19, 7.861, 21.159], [4.723, 10.272, 17.022], [4.442, 2.601, 25.274], [9.695, 6.563, 25.659], [0.945, 9.324, 23.889], [2.695, 3.75, 25.711], [4.303, 9.289, 20.609], [6.193, 1.308, 25.645], [9.694, 2.057, 17.572], [2.696, 10.439, 24.168], [0.938, 1.353, 23.689], [6.197, 10.439, 24.172], [4.441, 1.348, 23.688], [2.158, 6.211, 18.165], [9.697, 10.443, 24.175], [9.697, 9.006, 25.706], [9.704, 5.455, 22.161], [4.446, 9.322, 23.883], [7.946, 1.352, 23.692], [4.447, 7.855, 25.278], [1.285, 2.06, 21.739], [8.001, 2.31, 21.626], [0.943, 2.601, 25.279], [0.573, 8.764, 17.258], [6.19, 3.75, 25.701], [0.99, 6.199, 21.54], [7.962, 6.21, 21.443], [7.209, 4.336, 18.781], [7.948, 7.855, 25.279], [2.619, 0.265, 22.098], [6.194, 5.19, 24.178], [2.694, 5.19, 24.184], [4.664, 7.588, 21.719], [7.85, 4.1, 20.678], [0.946, 7.857, 25.284], [9.694, 1.31, 25.649], [0.526, 5.152, 19.894], [9.091, 4.596, 17.995], [10.141, 9.53, 19.114], [9.696, 5.193, 24.185], [7.949, 6.601, 23.696], [0.619, 9.619, 20.81], [9.906, 2.69, 21.878], [6.288, 0.048, 22.046], [7.946, 4.075, 23.892], [7.95, 9.324, 23.886], [2.654, 5.188, 22.095], [2.696, 6.562, 25.655], [4.318, 3.752, 14.171], [2.691, 1.308, 25.64], [0.945, 4.077, 23.897], [6.199, 6.559, 25.649], [7.902, 9.456, 21.09], [1.032, 0.974, 20.211], [4.441, 4.072, 23.886], [7.944, 2.604, 25.279], [9.693, 3.752, 25.711], [4.511, 0.988, 21.41], [3.192, 2.697, 21.28], [0.942, 6.604, 23.701], [1.422, 5.703, 13.125], [4.081, 9.53, 18.654], [4.654, 9.338, 12.349], [7.005, 7.589, 17.911], [5.777, 2.63, 21.581], [6.977, 2.312, 18.495], [4.125, 6.376, 20.352], [5.575, 4.256, 15.641], [5.096, 4.344, 19.415], [9.455, 3.382, 16.327], [8.737, 0.393, 18.172], [1.716, 7.971, 21.151], [9.746, 9.97, 16.646], [7.207, 0.516, 16.771], [5.556, 1.836, 15.347], [9.579, 6.385, 12.131], [9.902, 7.208, 17.801], [4.669, 0.889, 19.24], [5.433, 2.246, 12.347], [9.366, 8.973, 12.036], [6.165, 5.612, 17.447], [1.414, 7.67, 15.775], [2.363, 6.219, 14.866], [6.624, 9.954, 15.057], [0.344, 5.62, 18.082], [6.264, 5.888, 14.741], [2.387, 1.997, 14.046], [4.905, 7.81, 18.215], [6.106, 8.293, 13.471], [4.298, 1.893, 13.791], [3.768, 5.444, 16.244], [7.382, 9.215, 19.069], [0.518, 4.664, 16.386], [0.366, 0.133, 13.745], [10.167, 2.536, 14.815], [5.585, 1.552, 17.454], [8.144, 10.397, 13.881], [7.63, 3.642, 15.999], [0.695, 2.042, 13.225]]}, "structure_after_r2SCAN": {"cell_angstrom": [10.5, 10.5, 31.0], "elements": "Si O O Si O O Si O O O O O O O O O O O Si Si O Si O O O O Si Si O O Si O O Si Si O Si O Si Si O O O O Si Si O O O O O O O Si Si O O O Si Si Si O O Si O O O Si O O O Si O O O O Hf O O O O Hf O O O O Hf O O O O O O Hf O Hf O O Hf O O O O Hf Hf Hf Hf Hf O Hf Hf Hf Hf O Hf Hf Hf O Hf O O O O Hf O Hf O O O O O O O O O O Hf O O Hf O Hf O O O Ta Zr Zr O O O Zr O Ta Zr O O O O O O O O O O O Zr Zr Ta O O O O Ta O O O O O Ta O O Ta", "tags": "001001101000110110010000100110111011001001111000011011011100100101110101111211211112112222121222212212221121211121221122111221112212122211222112111111111111111111111111111111111111111", "positions_angstrom": [[9.808, 4.388, 6.084], [6.827, 3.411, 7.878], [10.535, 3.786, 12.678], [0.954, 9.727, 6.532], [6.502, 7.398, 5.536], [4.955, 6.787, 9.913], [2.975, 4.471, 9.205], [2.878, 5.903, 8.44], [8.574, 7.528, 9.885], [0.759, 0.532, 5.546], [5.803, 4.938, 6.088], [9.678, 7.114, 7.54], [5.336, 6.012, 12.296], [5.979, 10.203, 11.215], [9.866, 4.404, 7.699], [2.971, 8.344, 9.158], [9.791, 1.101, 11.961], [4.779, 7.23, 7.373], [6.358, 0.833, 6.52], [9.54, 10.224, 12.922], [8.28, 4.0, 5.69], [10.03, 7.358, 5.976], [0.396, 3.266, 5.592], [7.738, 0.859, 7.419], [6.086, 4.421, 10.308], [0.888, 8.255, 5.851], [6.811, 3.658, 6.282], [9.674, 7.629, 11.086], [3.494, 0.483, 12.026], [4.859, 0.7, 7.236], [0.075, 4.056, 9.165], [3.027, 8.336, 11.711], [5.036, 10.394, 14.028], [3.263, 0.778, 7.67], [5.788, 3.35, 9.115], [3.454, 4.81, 10.751], [3.914, 7.117, 8.716], [10.159, 9.804, 7.554], [6.167, 1.299, 11.1], [6.037, 6.415, 6.731], [4.265, 3.652, 8.697], [6.747, 7.976, 16.113], [5.784, 1.825, 9.63], [1.629, 3.634, 8.907], [4.962, 5.463, 10.867], [0.844, 1.93, 6.397], [7.196, 6.24, 7.89], [6.655, 10.052, 5.539], [10.175, 5.834, 5.41], [0.336, 5.109, 10.394], [9.639, 2.958, 9.912], [2.39, 1.992, 6.96], [0.678, 7.692, 10.474], [2.466, 0.857, 10.771], [7.415, 8.677, 5.933], [1.482, 10.094, 10.518], [1.64, 2.054, 11.46], [3.17, 1.029, 9.302], [9.21, 0.554, 8.066], [8.287, 7.394, 8.308], [9.034, 1.688, 10.641], [6.299, 2.237, 5.675], [8.869, 8.301, 5.289], [2.027, 8.57, 10.473], [10.222, 1.77, 7.596], [4.05, 7.498, 14.019], [7.627, 1.946, 11.304], [5.528, 6.79, 13.696], [7.6, 8.695, 7.575], [9.014, 0.429, 9.64], [2.43, 9.941, 7.2], [0.28, 5.256, 12.051], [7.117, 6.136, 19.298], [7.635, 0.743, 20.146], [5.513, 5.275, 21.992], [5.676, 8.85, 25.584], [4.037, 4.063, 21.204], [1.583, 9.118, 18.338], [2.178, 8.852, 25.586], [9.143, 10.086, 21.924], [6.005, 7.708, 21.426], [3.705, 5.367, 18.064], [4.057, 3.217, 17.207], [3.923, 6.447, 23.581], [8.631, 7.748, 20.978], [3.757, 10.356, 16.943], [3.921, 2.449, 25.158], [9.175, 6.411, 25.542], [0.425, 9.171, 23.772], [2.175, 3.597, 25.595], [3.736, 9.074, 20.456], [5.672, 1.156, 25.528], [9.123, 1.668, 17.322], [2.175, 10.286, 24.052], [0.417, 1.201, 23.572], [5.677, 10.287, 24.055], [3.921, 1.196, 23.572], [1.735, 5.476, 17.952], [9.176, 10.291, 24.058], [9.176, 8.854, 25.59], [9.168, 5.326, 22.048], [3.926, 9.169, 23.766], [7.425, 1.2, 23.576], [3.927, 7.703, 25.162], [0.775, 1.816, 21.588], [7.502, 2.158, 21.54], [0.422, 2.449, 25.162], [-0.081, 8.697, 17.021], [5.67, 3.598, 25.585], [0.476, 6.034, 21.441], [7.438, 6.047, 21.297], [6.774, 4.134, 18.656], [7.428, 7.703, 25.163], [2.13, 0.113, 22.0], [5.673, 5.037, 24.061], [2.174, 5.038, 24.068], [4.082, 7.358, 21.529], [7.349, 3.923, 20.575], [0.426, 7.705, 25.167], [9.173, 1.158, 25.533], [0.021, 5.0, 19.823], [8.681, 4.206, 17.959], [9.472, 9.445, 18.827], [9.175, 5.041, 24.069], [7.428, 6.449, 23.58], [-0.049, 9.377, 20.545], [9.408, 2.502, 21.746], [5.727, -0.146, 21.946], [7.426, 3.923, 23.775], [7.429, 9.172, 23.77], [2.208, 5.128, 21.976], [2.175, 6.41, 25.538], [4.208, 3.679, 13.844], [2.171, 1.156, 25.523], [0.424, 3.924, 23.78], [5.678, 6.407, 25.533], [7.294, 9.298, 21.001], [0.511, 0.717, 20.073], [3.92, 3.92, 23.77], [7.423, 2.451, 25.162], [9.172, 3.6, 25.594], [3.977, 0.796, 21.289], [2.651, 2.54, 21.154], [0.421, 6.452, 23.584], [1.468, 5.871, 13.006], [3.396, 9.352, 18.51], [4.695, 9.229, 12.395], [6.298, 7.413, 17.879], [5.267, 2.435, 21.52], [6.416, 2.107, 18.262], [3.686, 6.153, 20.101], [5.199, 4.186, 15.483], [4.731, 4.085, 19.381], [9.021, 3.097, 16.137], [7.946, 0.248, 18.072], [1.13, 7.809, 20.985], [8.808, 9.604, 16.374], [6.369, 0.19, 16.723], [5.076, 1.943, 15.395], [9.569, 6.371, 12.115], [9.656, 6.988, 17.632], [4.103, 0.729, 19.174], [5.394, 2.115, 12.256], [9.425, 8.959, 11.961], [5.694, 5.401, 17.362], [1.138, 7.816, 15.67], [2.344, 6.615, 14.66], [6.854, 9.609, 14.996], [-0.157, 5.292, 17.965], [6.136, 5.752, 14.696], [2.306, 1.904, 14.119], [4.221, 7.667, 17.985], [6.349, 8.184, 13.394], [4.193, 1.788, 13.667], [3.473, 5.508, 15.906], [6.737, 9.057, 19.021], [-0.027, 4.36, 16.271], [0.41, 0.062, 13.71], [9.814, 2.328, 14.622], [4.857, 1.476, 17.33], [8.184, 10.372, 13.751], [7.227, 3.505, 15.856], [0.67, 2.03, 13.221]]}, "run_times": ["melt and quench of 2 cells with the learned potential PET-MAD, 64 runs (183 atoms): 2,191 to 5,471 s each on 4 vCPUs (AMD EPYC, Intel Xeon).", "r²SCAN relaxation, 128 runs (183 atoms): 156 to 1,100 s each on 16 vCPUs (AMD EPYC, Intel Xeon).", "HSE06 single point, 4 runs (183 atoms): 549 to 808 s each on 16 vCPUs (AMD EPYC)."]}